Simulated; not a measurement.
{"series": "Knocking Hf, kicked with any ligands of its own, off a rearranged form of bare monoclinic HfO₂(001), along the normal, after a modification (3 in the cell, or 2.8 per nm²)", "what_changes": "the modifier, and with it the site", "about": "These values are gathered from the members' own records, and the series may have further members that aren't given here. A pair of members is compared in the methods that have both. The methods disagree on it if two put it in opposite orders, each by more than any stated margin, and it's otherwise too close to tell if one is within that margin. Signs are counted likewise. A percentage is null where the mean size is within the margin. Agreement between methods doesn't show that they're right.", "quantities": [{"quantity": "the least kick that takes it off, in eV", "methods_and_checks": ["Molecular dynamics in r²SCAN in VASP, on few k-points, with each threshold found to within 3%. Where surfaces are compared, each has one site, chosen for its few bonds to the host, and beside a foreign atom if any is. It needn't be the easiest site. A group's atoms all get the same velocity, and the threshold for a recoil of just one of them could be quite different. A sample was searched again in other functionals. Three thresholds in r²SCAN were checked against electron-beam damage. A threshold's largest part is the energy to free an atom, which was checked by 24 elements' cohesive energies, without zero-point or spin–orbit terms. In r²SCAN those are a mean of 0.36 eV (6%) off, and the differences between elements 0.51 eV (25%), of which 94% have the right sign. The three thresholds meet the marks that were set beforehand, and those differences miss theirs, of 20%. Neither check has a surface of this sort, so it's unchecked."], "members": [{"member": "O replaced by 2 Br: HfBr from atom 87, with 4 bonds to Br and O", "note": "HfBr₂O leaves. After a weaker kick it comes back while moving fast sideways, and might then bounce off. Its own record lists doubts.", "r²SCAN": 14.4}, {"member": "O replaced by 2 Cl: HfCl from atom 86, with 4 bonds to Cl and O", "note": "HfCl₂O leaves. After a weaker kick it comes back while moving fast sideways, and might then bounce off. Its own record lists doubts.", "r²SCAN": 11.6}, {"member": "O replaced by 2 F: Hf from atom 86, with 6 bonds to F and O", "note": "HfF₂O leaves. Its own record lists doubts.", "r²SCAN": 16.9}, {"member": "O replaced by S: Hf from atom 87, with 6 bonds to O and S", "note": "HfOS leaves. Its own record lists doubts.", "r²SCAN": 16.4}, {"member": "added HCl: HfCl from atom 86, with 5 bonds to O", "note": "HfClO(OH) leaves. Its own record lists doubts.", "r²SCAN": 17.6}]}, {"quantity": "the frozen removal energy, in eV", "methods_and_checks": ["In VASP, on few k-points. The energy to take the kicked atoms far away with every atom frozen, theirs and the slab's, as single points on the r²SCAN structure. The slab and the free atoms are each neutral, and each the lowest that a few starting spins led to. The other methods start from r²SCAN's electronic states, and only rVV10 has long-range dispersion. Nothing relaxes, so it's more than a desorption energy. It can't be measured."], "members": [{"member": "O replaced by 2 Br: HfBr from atom 87, with 4 bonds to Br and O", "note": "Its own record lists doubts.", "r²SCAN": 17.76, "r²SCAN+rVV10": 18.14, "PBEsol": 17.64, "RPBE": 15.75, "HSE06": 17.74}, {"member": "O replaced by 2 Cl: HfCl from atom 86, with 4 bonds to Cl and O", "note": "Its own record lists doubts.", "r²SCAN": 18.41, "r²SCAN+rVV10": 18.76, "PBEsol": 18.28, "RPBE": 16.44, "HSE06": 18.37}, {"member": "O replaced by 2 F: Hf from atom 86, with 6 bonds to F and O", "note": "Its own record lists doubts.", "r²SCAN": 25.53, "r²SCAN+rVV10": 25.86, "PBEsol": 25.52, "RPBE": 23.1, "HSE06": 25.61}, {"member": "O replaced by S: Hf from atom 87, with 6 bonds to O and S", "note": "Its own record lists doubts.", "r²SCAN": 21.9, "r²SCAN+rVV10": 22.22, "PBEsol": 22.01, "RPBE": 19.86, "HSE06": 21.95}, {"member": "added HCl: HfCl from atom 86, with 5 bonds to O", "note": "Its own record lists doubts.", "r²SCAN": 19.72, "r²SCAN+rVV10": 20.17, "PBEsol": 19.79, "RPBE": 17.3, "HSE06": 19.63}], "agreement": {"margin": 0.1, "all methods": {"on_each_member's_sign": {"agree": 5, "disagree": 0}, "on_each_pair's_order": {"agree": 10, "disagree": 0}}, "r²SCAN+rVV10 against r²SCAN": {"on_each_member's_sign": {"agree": 5, "disagree": 0}, "on_each_pair's_order": {"agree": 10, "disagree": 0}, "mean_difference": 0.366, "mean_absolute_difference_as_percent_of_the_mean_size": 1.8, "mean_absolute_difference_in_changes_between_members_as_percent_of_their_mean_size": 1.6}, "PBEsol against r²SCAN": {"on_each_member's_sign": {"agree": 5, "disagree": 0}, "on_each_pair's_order": {"agree": 10, "disagree": 0}, "mean_difference": -0.016, "mean_absolute_difference_as_percent_of_the_mean_size": 0.4, "mean_absolute_difference_in_changes_between_members_as_percent_of_their_mean_size": 3.5}, "RPBE against r²SCAN": {"on_each_member's_sign": {"agree": 5, "disagree": 0}, "on_each_pair's_order": {"agree": 10, "disagree": 0}, "mean_difference": -2.17, "mean_absolute_difference_as_percent_of_the_mean_size": 10.5, "mean_absolute_difference_in_changes_between_members_as_percent_of_their_mean_size": 7.0}, "HSE06 against r²SCAN": {"on_each_member's_sign": {"agree": 5, "disagree": 0}, "on_each_pair's_order": {"agree": 10, "disagree": 0}, "mean_difference": -0.004, "mean_absolute_difference_as_percent_of_the_mean_size": 0.3, "mean_absolute_difference_in_changes_between_members_as_percent_of_their_mean_size": 2.3}}}]}